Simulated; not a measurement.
{"material": "amorphous GeO₂ on monolayer MoSe₂", "family": "amorphous insulators on monolayer channels", "design": {"channel": "MoSe2", "host": "Ge", "guest": null, "share": 0.4, "nitrogen": 0}, "what": "one periodic stack of amorphous GeO₂ and monolayer MoSe₂, with two interfaces", "formula": "Mo12Ge45H8O94Se24", "method": "A stack is periodic, with one perfect trigonal prismatic sheet of 12 formula units between the two faces of a film of the insulator. The film was melted and quenched alone by the learned potential PET-MAD, with every mass set to 25 u, and four hydrogens on each face, which extra anions balance (two H₂O in an oxide). Restraints kept it within 21 Å, the anions apart, and each hydrogen on an anion near its face. That potential, with D3's dispersion, laid the sheet on the film and set the stack's height. Then r²SCAN+rVV10 relaxed its atoms for up to about eight steps at Γ, and r²SCAN at one other k-point lined up the sheet and the film's middle by the potentials at their atoms. The insulator's edges are medians over 6 cells of the glass alone, which PET-MAD quenched and r²SCAN relaxed. They are from PBE0 with 1/ε∞ of exact exchange, in one snapshot of PET-MAD's zero-point and 300 K vibrations. The sheet is cut from the 2H crystal, as r²SCAN+rVV10 relaxes that. Its edges are the free sheet's in HSE06, each moved as spin–orbit coupling moves r²SCAN's. The code is our DFT code, but for the crystal, the spin–orbit shifts and the glass's ε∞, which are VASP's.", "check_against_measurements": {"summary": "This method failed its check, against 20 barriers for holes by photoemission on MoS₂ and WS₂ of one or more layers. A change of insulator was 1.31 eV off (root mean square), where 0.5 was allowed and predicting no change gives 1.28. The values were 1.0 eV off, and the worst, one each of TiO₂ and ZnO, 2.5 eV. Three changes of channel on silica were 0.95 eV off, against 0.57. Six conduction edges by internal photoemission were from 0.4 eV too low to 1.4 eV too high. These figures are from before hydrogen was tethered to the anions in the melt. The channel's gap, which the barrier for electrons subtracts, is unchecked, as are the density, the permittivity and the bonds.", "properties": {}}, "caveats": ["The barriers rest on the dipoles of the film's faces, which the potential and the assumed amount of hydrogen set, and the standard errors leave that out. The potential feels no long-range field, and nothing keeps a film unpolarised. So a stack's barriers are for the film's middle, between faces whose own can differ by 2 eV. An insulator that is grown on a sheet may meet it quite differently, and its screening of the sheet's gap isn't included.", "A stack has a gap if r²SCAN gives it over 0.3 eV at its one k-point. The others are averaged in, and the mean is unsound if they are the majority.", "By our own rule, a cell is partly crystallised if its cations' strongest Bragg peak is over half a perfect crystal's. Glassy ones have 0.15 to 0.4 of it, and some lie between.", "The hybrid's gaps of these glasses can miss those of real films by about 2 eV either way. Silica's is 9.9 eV against a measured 8.9 (Afanas'ev and Stesmans, 2000).", "The quick quench leaves defects in some films, such as molecules of water, or silicon with under four anions."], "this_stack": {"electron_barrier_ev": 0.854, "hole_barrier_ev": 3.992, "r2scan_gap_at_one_k_point_ev": 0.074}, "mean_of_all_stacks": {"electron_barrier_ev": 0.182, "hole_barrier_ev": 4.664, "percent_with_a_gap": 81.25}, "partly_crystallised": false, "strongest_bragg_peak_of_the_cations": 0.246, "closest_pair_across_without_hydrogen": {"atoms": "Se–O", "angstrom": 2.95}, "hydrogens_on_no_anion": 0, "oxygens_with_two_or_more_hydrogens": 0, "quench_ps": 15.0, "structure_from_learned_potential": {"lattice_angstrom": [[11.46, 0.0, 0.0], [-5.73, 9.924, 0.0], [0.0, 0.0, 28.694]], "sites_fractional": [["Mo", 0.1878, 0.6794, 0.0602], ["Se", 0.8535, 0.3452, 0.0026], ["Se", 0.8543, 0.3465, 0.1183], ["Mo", 0.3542, 0.0119, 0.0608], ["Se", 0.0211, 0.6788, 0.0026], ["Se", 0.0211, 0.6787, 0.118], ["Mo", 0.1874, 0.1785, 0.0609], ["Se", 0.8553, 0.8466, 0.0029], ["Se", 0.8544, 0.8451, 0.1183], ["Mo", 0.355, 0.5119, 0.0607], ["Se", 0.0199, 0.1775, 0.0034], ["Se", 0.0204, 0.1791, 0.1186], ["Mo", 0.5209, 0.8461, 0.0603], ["Se", 0.1887, 0.5117, 0.0035], ["Se", 0.186, 0.5113, 0.1167], ["Mo", 0.5208, 0.3455, 0.0613], ["Se", 0.1881, 0.0127, 0.0031], ["Se", 0.1873, 0.0116, 0.1184], ["Mo", 0.6885, 0.6787, 0.0602], ["Se", 0.3545, 0.345, 0.0033], ["Se", 0.3537, 0.3457, 0.1188], ["Mo", 0.8541, 0.0122, 0.0611], ["Se", 0.521, 0.6786, 0.0028], ["Se", 0.5228, 0.6804, 0.1171], ["Mo", 0.6877, 0.1795, 0.061], ["Se", 0.3546, 0.8461, 0.0025], ["Se", 0.3541, 0.8449, 0.1182], ["Mo", 0.8542, 0.5121, 0.0604], ["Se", 0.521, 0.1794, 0.0035], ["Se", 0.5204, 0.1783, 0.1188], ["Mo", 0.0215, 0.8455, 0.0605], ["Se", 0.6865, 0.5108, 0.0029], ["Se", 0.6885, 0.513, 0.1183], ["Mo", 0.0193, 0.3444, 0.0604], ["Se", 0.6883, 0.0132, 0.003], ["Se", 0.6868, 0.012, 0.1185], ["Ge", 0.167, 0.3891, 0.7007], ["O", 0.3689, 0.54, 0.4924], ["O", 0.3962, 0.9422, 0.2403], ["O", 0.8741, 0.5432, 0.6033], ["O", 0.8761, 0.0766, 0.6964], ["O", 0.2018, 0.889, 0.4628], ["O", 0.2282, 0.5381, 0.7331], ["O", 0.1213, 0.622, 0.4334], ["O", 0.8552, 0.1831, 0.2114], ["Ge", 0.3341, 0.452, 0.3249], ["O", 0.2645, 0.5989, 0.5722], ["O", 0.4573, 0.5411, 0.5928], ["O", 0.3676, 0.2147, 0.7969], ["O", 0.6355, 0.6496, 0.8635], ["Ge", 0.4679, 0.2824, 0.4564], ["O", 0.3901, 0.8297, 0.7459], ["O", 0.7692, 0.7018, 0.609], ["Ge", 0.9875, 0.6121, 0.4004], ["O", 0.5377, 0.8195, 0.8896], ["Ge", 0.4996, 0.261, 0.576], ["Ge", 0.6497, 0.8212, 0.535], ["O", 0.349, 0.6346, 0.1982], ["Ge", 0.429, 0.7031, 0.4681], ["Ge", 0.619, 0.5988, 0.2779], ["Ge", 0.7416, 0.5624, 0.4624], ["O", 0.9871, 0.257, 0.3035], ["Ge", 0.3797, 0.7626, 0.5942], ["Ge", 0.2247, 0.0535, 0.797], ["O", 0.7767, 0.5429, 0.5234], ["O", 0.6664, 0.0026, 0.2641], ["O", 0.5326, 0.8089, 0.3291], ["O", 0.7759, 0.5429, 0.6881], ["Ge", 0.9478, 0.162, 0.7486], ["O", 0.7878, 0.7302, 0.4537], ["O", 0.8573, 0.3967, 0.2716], ["Ge", 0.7369, 0.2346, 0.7405], ["O", 0.8242, 0.9286, 0.5309], ["O", 0.5463, 0.5753, 0.2212], ["O", 0.1836, 0.4072, 0.823], ["O", 0.2928, 0.7975, 0.3583], ["O", 0.1174, 0.0537, 0.842], ["O", 0.5397, 0.9852, 0.661], ["O", 0.8537, 0.9561, 0.8848], ["O", 0.1774, 0.0272, 0.5662], ["O", 0.6261, 0.6561, 0.53], ["Ge", 0.4626, 0.8549, 0.3758], ["O", 0.7972, 0.2075, 0.3798], ["O", 0.2188, 0.3187, 0.5531], ["Ge", 0.1979, 0.632, 0.338], ["Ge", 0.9599, 0.6518, 0.5555], ["O", 0.8345, 0.51, 0.4285], ["O", 0.5935, 0.8283, 0.4801], ["Ge", 0.6174, 0.1576, 0.3816], ["O", 0.5918, 0.2129, 0.2542], ["Ge", 0.4876, 0.2429, 0.7531], ["O", 0.7227, 0.775, 0.2785], ["Ge", 0.6273, 0.5224, 0.7091], ["Ge", 0.1921, 0.4118, 0.8841], ["O", 0.3624, 0.2272, 0.6127], ["Ge", 0.2638, 0.5581, 0.7919], ["Ge", 0.4838, 0.661, 0.8661], ["O", 0.9392, 0.8061, 0.6836], ["O", 0.5332, 0.1952, 0.4278], ["O", 0.3047, 0.2525, 0.4427], ["O", 0.8027, 0.1388, 0.6113], ["O", 0.889, 0.0527, 0.7958], ["Ge", 0.498, 0.9827, 0.7195], ["O", 0.2231, 0.6539, 0.2771], ["O", 0.8834, 0.8064, 0.8105], ["O", 0.8995, 0.2853, 0.7593], ["O", 0.5524, 0.8427, 0.5772], ["O", 0.5128, 0.0417, 0.3333], ["Ge", 0.3244, 0.4946, 0.5506], ["O", 0.4371, 0.6369, 0.8069], ["Ge", 0.2061, 0.1853, 0.588], ["O", 0.2992, 0.2968, 0.3456], ["O", 0.6518, 0.3107, 0.3487], ["O", 0.162, 0.2587, 0.9061], ["Ge", 0.1812, 0.7334, 0.4805], ["O", 0.2649, 0.9307, 0.8131], ["Ge", 0.9116, 0.1667, 0.3556], ["Ge", 0.9359, 0.3085, 0.2535], ["O", 0.8286, 0.9937, 0.3399], ["O", 0.2894, 0.436, 0.2656], ["O", 0.1173, 0.7633, 0.7354], ["Ge", 0.6608, 0.1399, 0.6349], ["O", 0.4569, 0.2492, 0.5175], ["Ge", 0.2439, 0.8003, 0.7759], ["O", 0.3411, 0.7713, 0.4971], ["O", 0.5617, 0.993, 0.4107], ["O", 0.0512, 0.7645, 0.6078], ["O", 0.0719, 0.4249, 0.2187], ["Ge", 0.944, 0.1737, 0.6448], ["O", 0.6546, 0.3037, 0.7726], ["O", 0.6508, 0.5596, 0.7711], ["Ge", 0.691, 0.8962, 0.3041], ["O", 0.0475, 0.2006, 0.3933], ["Ge", 0.2017, 0.2003, 0.3923], ["O", 0.51, 0.5495, 0.3255], ["O", 0.0236, 0.5631, 0.3474], ["O", 0.6472, 0.0598, 0.7522], ["O", 0.3918, 0.7075, 0.6515], ["O", 0.2037, 0.6632, 0.8126], ["O", 0.2247, 0.9721, 0.6629], ["Ge", 0.5373, 0.048, 0.2731], ["Ge", 0.4293, 0.5771, 0.6502], ["O", 0.0621, 0.1342, 0.6231], ["O", 0.3574, 0.5392, 0.9006], ["O", 0.4201, 0.0815, 0.729], ["O", 0.6049, 0.4225, 0.5972], ["O", 0.2387, 0.5087, 0.3541], ["O", 0.5725, 0.4586, 0.4517], ["O", 0.5691, 0.6243, 0.6864], ["O", 0.0698, 0.4473, 0.9049], ["Ge", 0.2008, 0.92, 0.6042], ["Ge", 0.6762, 0.5737, 0.5685], ["Ge", 0.2307, 0.5363, 0.2405], ["O", 0.6978, 0.503, 0.2765], ["Ge", 0.6962, 0.3532, 0.2911], ["O", 0.3003, 0.4157, 0.6657], ["Ge", 0.8947, 0.8588, 0.4931], ["Ge", 0.8755, 0.6657, 0.6443], ["O", 0.0002, 0.7691, 0.3921], ["O", 0.4207, 0.7052, 0.4089], ["O", 0.9752, 0.7942, 0.5265], ["O", 0.1226, 0.256, 0.7404], ["O", 0.182, 0.0409, 0.3808], ["Ge", 0.7216, 0.6763, 0.8124], ["O", 0.7157, 0.2585, 0.6812], ["O", 0.0284, 0.3441, 0.664], ["O", 0.0148, 0.9784, 0.4562], ["O", 0.5775, 0.1671, 0.5895], ["Ge", 0.1026, 0.9171, 0.4226], ["O", 0.0736, 0.6267, 0.5245], ["Ge", 0.101, 0.8888, 0.7053], ["O", 0.4922, 0.3581, 0.7128], ["O", 0.1189, 0.0073, 0.7482], ["O", 0.3234, 0.8783, 0.5875], ["Ge", 0.9433, 0.9736, 0.8335], ["H", 0.4884, 0.4803, 0.2153], ["H", 0.4311, 0.6315, 0.2056], ["H", 0.3481, 0.8512, 0.2528], ["H", 0.7808, 0.1036, 0.2264], ["H", 0.0612, 0.5077, 0.8835], ["H", 0.1694, 0.2022, 0.8823], ["H", 0.6354, 0.8732, 0.8888], ["H", 0.8903, 0.9378, 0.9125]]}, "structure_after_r2scan": {"lattice_angstrom": [[11.46, 0.0, 0.0], [-5.73, 9.924, 0.0], [0.0, 0.0, 28.694]], "sites_fractional": [["Mo", 0.1883, 0.6375, 0.0564], ["Se", 0.854, 0.303, 0.9981], ["Se", 0.8548, 0.305, 0.1145], ["Mo", 0.3548, 0.9703, 0.0562], ["Se", 0.0217, 0.638, 0.9985], ["Se", 0.0214, 0.6366, 0.1145], ["Mo", 0.1876, 0.1369, 0.0568], ["Se", 0.8552, 0.8043, 0.9985], ["Se", 0.8545, 0.8026, 0.1148], ["Mo", 0.3559, 0.4702, 0.0562], ["Se", 0.0197, 0.1344, 0.9991], ["Se", 0.0209, 0.1368, 0.115], ["Mo", 0.5205, 0.8039, 0.0562], ["Se", 0.1883, 0.4695, 0.9996], ["Se", 0.1867, 0.4681, 0.1134], ["Mo", 0.5213, 0.3032, 0.0565], ["Se", 0.1878, 0.9709, 0.9985], ["Se", 0.1885, 0.9702, 0.1145], ["Mo", 0.6887, 0.6371, 0.0561], ["Se", 0.3545, 0.3026, 0.9986], ["Se", 0.3552, 0.3041, 0.1147], ["Mo", 0.8541, 0.9695, 0.0571], ["Se", 0.5228, 0.638, 0.9983], ["Se", 0.5225, 0.6378, 0.1135], ["Mo", 0.6884, 0.1378, 0.0567], ["Se", 0.3541, 0.8034, 0.998], ["Se", 0.3543, 0.8045, 0.1144], ["Mo", 0.8548, 0.4703, 0.0561], ["Se", 0.5218, 0.1371, 0.9985], ["Se", 0.5211, 0.1365, 0.1146], ["Mo", 0.0215, 0.8039, 0.0566], ["Se", 0.6875, 0.4698, 0.9983], ["Se", 0.6885, 0.4704, 0.1144], ["Mo", 0.0193, 0.3016, 0.0563], ["Se", 0.6883, 0.9709, 0.9989], ["Se", 0.6868, 0.9702, 0.1148], ["Ge", 0.1678, 0.4118, 0.704], ["O", 0.3628, 0.5393, 0.4967], ["O", 0.3979, 0.933, 0.2417], ["O", 0.8569, 0.557, 0.6013], ["O", 0.8813, 0.0965, 0.7012], ["O", 0.1991, 0.8877, 0.4627], ["O", 0.2136, 0.5604, 0.7347], ["O", 0.1169, 0.6177, 0.4336], ["O", 0.8562, 0.1761, 0.2122], ["Ge", 0.3308, 0.4473, 0.3242], ["O", 0.2608, 0.6081, 0.5753], ["O", 0.4519, 0.5505, 0.5973], ["O", 0.3713, 0.2438, 0.7951], ["O", 0.6342, 0.6847, 0.8613], ["Ge", 0.4647, 0.2805, 0.4564], ["O", 0.3814, 0.8531, 0.7451], ["O", 0.7682, 0.7173, 0.6082], ["Ge", 0.9867, 0.6108, 0.3991], ["O", 0.528, 0.8516, 0.8862], ["Ge", 0.4997, 0.2677, 0.5757], ["Ge", 0.6467, 0.8152, 0.5364], ["O", 0.343, 0.622, 0.1953], ["Ge", 0.4252, 0.6992, 0.4693], ["Ge", 0.6183, 0.5954, 0.2791], ["Ge", 0.7397, 0.5621, 0.4607], ["O", 0.9858, 0.2525, 0.3046], ["Ge", 0.3805, 0.7722, 0.5954], ["Ge", 0.226, 0.085, 0.7963], ["O", 0.7792, 0.5435, 0.5209], ["O", 0.6697, 0.0022, 0.2676], ["O", 0.5322, 0.8043, 0.3311], ["O", 0.7893, 0.5715, 0.6889], ["Ge", 0.9502, 0.1853, 0.7531], ["O", 0.7864, 0.7307, 0.4539], ["O", 0.8525, 0.3877, 0.2736], ["Ge", 0.7374, 0.2546, 0.7414], ["O", 0.8205, 0.9274, 0.5309], ["O", 0.5472, 0.575, 0.2226], ["O", 0.1772, 0.4359, 0.8253], ["O", 0.2908, 0.7927, 0.3589], ["O", 0.1251, 0.0891, 0.8422], ["O", 0.5418, 0.0044, 0.6617], ["O", 0.8647, 0.9882, 0.8902], ["O", 0.1682, 0.0297, 0.569], ["O", 0.6233, 0.6502, 0.5321], ["Ge", 0.4604, 0.8506, 0.3769], ["O", 0.7931, 0.203, 0.3802], ["O", 0.2156, 0.3244, 0.5585], ["Ge", 0.198, 0.629, 0.3369], ["Ge", 0.9648, 0.6591, 0.5556], ["O", 0.8308, 0.5095, 0.4261], ["O", 0.5905, 0.8212, 0.4813], ["Ge", 0.6135, 0.1526, 0.3826], ["O", 0.5876, 0.206, 0.2555], ["Ge", 0.4924, 0.2698, 0.7525], ["O", 0.7237, 0.7714, 0.2814], ["Ge", 0.6426, 0.5538, 0.7121], ["Ge", 0.189, 0.4496, 0.8867], ["O", 0.3627, 0.2259, 0.6138], ["Ge", 0.2571, 0.5841, 0.7932], ["Ge", 0.483, 0.692, 0.8653], ["O", 0.9425, 0.8376, 0.68], ["O", 0.5303, 0.1922, 0.4292], ["O", 0.3025, 0.2522, 0.4429], ["O", 0.8083, 0.1504, 0.6147], ["O", 0.8918, 0.0835, 0.8019], ["Ge", 0.4962, 0.005, 0.7197], ["O", 0.2292, 0.6518, 0.2765], ["O", 0.8894, 0.8382, 0.814], ["O", 0.8995, 0.3076, 0.7607], ["O", 0.5517, 0.8456, 0.5775], ["O", 0.5089, 0.0359, 0.3349], ["Ge", 0.3209, 0.5014, 0.5554], ["O", 0.4312, 0.6637, 0.806], ["Ge", 0.205, 0.1898, 0.5915], ["O", 0.2969, 0.2926, 0.3455], ["O", 0.6455, 0.3046, 0.35], ["O", 0.1475, 0.2923, 0.9083], ["Ge", 0.1802, 0.7325, 0.4796], ["O", 0.2669, 0.9625, 0.8126], ["Ge", 0.9092, 0.1637, 0.3566], ["Ge", 0.9326, 0.3017, 0.2543], ["O", 0.8286, 0.9896, 0.343], ["O", 0.2853, 0.428, 0.2652], ["O", 0.1074, 0.7867, 0.7383], ["Ge", 0.6672, 0.1573, 0.6361], ["O", 0.4518, 0.2468, 0.5179], ["Ge", 0.239, 0.8272, 0.7771], ["O", 0.3399, 0.7724, 0.497], ["O", 0.558, 0.9885, 0.4123], ["O", 0.0554, 0.7648, 0.6098], ["O", 0.0665, 0.422, 0.2199], ["Ge", 0.9493, 0.187, 0.6487], ["O", 0.6577, 0.3267, 0.7728], ["O", 0.674, 0.5933, 0.7724], ["Ge", 0.6916, 0.8927, 0.3068], ["O", 0.0458, 0.1994, 0.3945], ["Ge", 0.1992, 0.1989, 0.3924], ["O", 0.5065, 0.5454, 0.326], ["O", 0.0235, 0.5625, 0.3463], ["O", 0.6445, 0.0795, 0.7531], ["O", 0.3945, 0.7253, 0.6537], ["O", 0.2012, 0.6924, 0.8143], ["O", 0.2277, 0.9807, 0.6641], ["Ge", 0.5363, 0.0422, 0.2747], ["Ge", 0.4368, 0.5976, 0.6541], ["O", 0.0668, 0.1428, 0.6293], ["O", 0.3585, 0.5705, 0.9006], ["O", 0.4246, 0.1099, 0.7272], ["O", 0.5945, 0.4298, 0.5972], ["O", 0.2362, 0.5046, 0.3539], ["O", 0.5696, 0.457, 0.452], ["O", 0.5818, 0.6535, 0.6882], ["O", 0.0756, 0.4991, 0.9062], ["Ge", 0.2009, 0.9262, 0.6059], ["Ge", 0.6933, 0.5795, 0.5687], ["Ge", 0.2286, 0.5294, 0.2392], ["O", 0.695, 0.4974, 0.2778], ["Ge", 0.6918, 0.3465, 0.2923], ["O", 0.3109, 0.4404, 0.6748], ["Ge", 0.8932, 0.8604, 0.493], ["Ge", 0.8796, 0.6907, 0.6438], ["O", 0.9988, 0.7679, 0.3917], ["O", 0.417, 0.6992, 0.4103], ["O", 0.9753, 0.7999, 0.5279], ["O", 0.1246, 0.2816, 0.7447], ["O", 0.1816, 0.0402, 0.3809], ["Ge", 0.7155, 0.7298, 0.807], ["O", 0.7209, 0.2779, 0.6815], ["O", 0.0355, 0.3603, 0.664], ["O", 0.0139, 0.9784, 0.456], ["O", 0.5898, 0.1851, 0.5889], ["Ge", 0.1005, 0.9159, 0.4223], ["O", 0.0736, 0.6288, 0.5245], ["Ge", 0.0993, 0.9132, 0.706], ["O", 0.5064, 0.3893, 0.7125], ["O", 0.1228, 0.0388, 0.7464], ["O", 0.3268, 0.8901, 0.588], ["Ge", 0.9489, 0.002, 0.8382], ["H", 0.4973, 0.4803, 0.2149], ["H", 0.4273, 0.6239, 0.2032], ["H", 0.348, 0.8427, 0.2549], ["H", 0.7823, 0.096, 0.227], ["H", 0.078, 0.5678, 0.8859], ["H", 0.1706, 0.2424, 0.8862], ["H", 0.6245, 0.9065, 0.8909], ["H", 0.8901, 0.9509, 0.916]]}, "definitions": "The barrier for holes is the channel's valence edge less the insulator's, and that for electrons is the insulator's conduction edge less the channel's. By our own rule, the glass's valence edge passes over one filled level for every 20 anions, which in oxides usually puts it 0.2 to 0.7 eV under the highest, and with nitrogen can put it further. Its conduction edge passes over up to as many empty levels that are spread over fewer than ten atoms.", "run_times": ["r²SCAN and HSE06 on the channel in our DFT code, 2 runs (3 to 12 atoms): 10 to 58 s each on 16 vCPUs (AMD EPYC).", "melt, quench and vibrations of the glass with PET-MAD, 6 runs (114 atoms): 2,234 to 2,953 s each on 4 vCPUs (AMD EPYC).", "r²SCAN relaxation of the glass in our DFT code, 6 runs (114 atoms): 148 to 634 s each on 16 vCPUs (AMD EPYC, Intel Xeon).", "levels of the glass in our DFT code, once with HSE06 and twice with dielectric-dependent PBE0, 6 runs (114 atoms): 408 to 4,064 s each on 16 vCPUs (AMD EPYC, Intel Xeon).", "melt and quench of the film with PET-MAD, 16 runs (147 atoms): 1,257 to 2,269 s each on 4 vCPUs (AMD EPYC, Intel Xeon).", "relaxation of the sheet on the film with PET-MAD and D3, 16 runs (183 atoms): 307 to 753 s each on 4 vCPUs (AMD EPYC, Intel Xeon).", "r²SCAN+rVV10 relaxation of the stack in our DFT code, 16 runs (183 atoms): 97 to 170 s each on 16 vCPUs (AMD EPYC)."]}